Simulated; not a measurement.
{"title": "A matched pair for the selective deposition of Mo: MoCl₅, with Hacac as the inhibitor, on Mo(110) and on Ta₂O₅", "precursor": "MoCl₅ [molybdenum pentachloride]", "inhibitor": "Hacac [acetylacetone (enol)]", "co-reactant": "H₂ [hydrogen]", "series": ["Selective deposition: MoCl₅ [molybdenum pentachloride], after each inhibitor, on two surfaces. The first is bare Mo(110), and the second is amorphous Ta₂O₅ with 4.7 OH per nm²", "Selective deposition: MoCl₅ [molybdenum pentachloride], after Hacac [acetylacetone (enol)], on two surfaces. The first is bare Mo(110), and the second is each member in turn"], "method": "Plane-wave PAW DFT, on periodic slabs. Learned potentials quenched any glass and proposed the poses and paths, and r²SCAN+rVV10 refined the lowest, so it gives the structures, bond lengths and charges. The other functionals' energies are single points on those structures, with hybrids only where the slab has a gap. A lower pose or path may exist, and only a few sorts of first reaction were searched. On a layer those were up to three sorts at what is left of the surface, and one attack on the inhibitor.", "known_errors": "Such calculations failed our test of whether they predict a measured selectivity. A kinetic rule, which we fixed beforehand, turned their energies into a call of growth on one surface, on the other, or with no selectivity. It was right for 22 of 50 published cases (44%), where always saying “no selectivity” is right for 25. Of the 25 selective cases it got 6 and had 3 backwards, and it called 9 of the other 25 selective. Where all the functionals agreed it was right for 19 of 38. On 24 further cases it got 11, as does that same guess. This tests the slabs, the energies and that rule together, and says nothing of any one energy's accuracy. The simpler comparisons of rates that are given here weren't tested themselves, and neither they nor the methods' agreement should be read as a forecast of whether or where a film grows. Each surface is one small, ideal patch, which is taken to stay as it is. A rate is that of the most reactive site that was found, however scarce, so a face with few such sites can seem as reactive as one with many. Steps, grain boundaries, dirt, later reactions, the precursor's decomposition in the gas and the growth of nuclei are left out, so a ratio of first steps' rates isn't a film's selectivity. This method's transition states missed our check against measurements: r²SCAN+rVV10 put 18 of 19, mostly of small molecules on silicon and metals, lower against the gas than experiments do, and was off by 0.38 eV on average (76% of their mean size, or 3.7 decades in a rate at 250 °C), and rev-vdW-DF2 by 0.30 eV (59%). A second check judged r²SCAN+rVV10's mean errors by pass marks that we fixed beforehand. Its measurements are mostly of small molecules, and its desorptions mostly of weakly bound ones, near 200 K. The 55 free-energy barriers to desorption from metals were 22% off, mostly too high, which passes, but is no better than guessing one value for all (rev-vdW-DF2 was 30% off, mostly too low, and misses). Without Au and Ag r²SCAN+rVV10's error is 32%, which would miss. The 31 on bare oxides and graphite were 18% off, which passes (rev-vdW-DF2 was 29% off, and misses). The 20 prefactors of desorption were 1.5 decades off, mostly too high, which only just passes, but is no better than guessing one value for all. The 16 free-energy barriers to a first reaction on metals were 26% off, mostly too low, which misses (rev-vdW-DF2 was 26% off, mostly too low, and misses). The 14 free-energy barriers to a layer's decomposition on metals were 51% off, mostly too high, which misses, and is no better than guessing one value for all (rev-vdW-DF2 was 50% off, and misses). The worst was four times too high, in a perfect layer that left its fragments no free site, and 3 more layers gave no value. The 10 chances that a precursor reacts at a collision were 4.2 decades off, too high in 8, which misses, and is no better than guessing one value for all (rev-vdW-DF2 was 4.0 decades off, too high in 8, and misses). About half of those references are our estimates from the dose that saturates a face, whereas the calculation is for its best site. The 12 chances that H₂ or CH₄ reacts at a collision with a metal were 1.6 decades off, too high in 12, which passes (rev-vdW-DF2 was 1.0 decades off, too high in 10, and passes). The 43 full layers' densities were 27% off, which misses. On metals the outcome was right for 42 of 43 molecules that react on heating, and 18 of 27 that leave whole, which misses. Another 5 of its slowest cases hadn't ended. No rate was checked for a precursor of Mo, Ru or Hf, on a native oxide, or for any precursor on a layer. The Ta₂O₅ slab isn't in its lowest form. The values here count from the slab as it was prepared, unless they say otherwise.", "definitions": "Energies are electronic ones, in eV, with no zero-point term. A binding energy, a top and a reaction energy count from the surface and the molecule apart, and are negative where they lie lower. A reaction's top is its highest saddle, or what stands in for one, and its products may lie higher still. Its barrier is that top above the whole molecule's bound state, as it's given. No barrier was searched between that state and the gas or a path's start, so the desorption barrier is taken as the binding's size. A reaction's values are those of the site where its path was followed, and its product may lie lower at another. A table of the fastest reaction's rates takes each method's own fastest at each temperature. But on a layer each reaction's way in from the gas was followed too, and gives the top where it's the harder step. A layer's loss counts from the intact layer, with any co-reactant apart. It's that of one of the better-held molecules, so a weaker one may go sooner, and the last ones later. A method that has no value for it is given r²SCAN+rVV10's in the fates. Those and the uptakes are a freshly dosed layer's, before any co-reactant. A star marks what is bound to the surface, and ·H a molecule or ligand that has taken up a hydrogen.", "rates": {"about": "Rates are by transition-state theory, from each named method's energies on r²SCAN+rVV10's structures, with a value for each temperature. The spread is the range of the methods' logarithms. rev-vdW-DF2 and optB88-vdW are close kin, so their agreement shows little. Gases are ideal, with their translation, rigid rotation, symmetry number and spin. Calculated vibrations are r²SCAN+rVV10's harmonic ones, of the whole molecule and of the surface's light atoms that it engages. A small imaginary one counts as real, and any under 50 cm⁻¹ is raised to that. Vibrations from the clean face are r²SCAN+rVV10's harmonic ones for the same sort of state without the inhibitor, so they leave out any entropy that crowding takes. Estimated vibrations come from a rule of ours, which turns a gas's rigid motions into soft vibrations and is fitted to calculated ones, so their prefactors are only typical ones. On 919 calculated states, most of them outside that fit, it misses the free energy's thermal part by 12% on average (about 13-fold in a rate at 280 °C), and by far more with bulky ligands, so it's shifted to match a like calculated state where there is one. Every site is taken to cover 0.2 nm², to match the calculated one, to ignore its neighbours and to trap each molecule that strikes it while it's empty. Desorption follows from that by detailed balance. “At once” marks a constant over kT/h, about 10¹³ s⁻¹, where this theory fails and no spread is given. A reaction's rate is how fast an unreacted site is converted for good, if that were its only reaction. A product can fall back until its by-product leaves, or until a further step uses it up, which is assumed to take a second. Only the time that a site spends unreacted is counted, so a rate can exceed that step's. A reaction with no barrier, whose product lies below the bound molecule, is taken straight from the gas, with no wait as that molecule, so its rate is an upper limit. A layer's group that leaves as a molecule counts as lost only once it's in the gas. An H atom that splits off an arriving molecule on a metal is assumed not to return. The rate includes the wait for a molecule, so it can't exceed the collisions, and methods that all reach that limit may still differ on the barrier. Tunnelling, other conformers and a weakly bound molecule's free gliding are left out, so the spread isn't the whole error. These are single steps on an ideal face, and not rates of growth.", "celsius": [250, 400, 550], "pressures_Pa": {"precursor": 10, "inhibitor": 100, "co-reactant": 100}}, "surfaces": {"Mo(110)": {"is": "bare Mo(110)", "work_function_eV": {"r²SCAN+rVV10": 4.74}}, "Ta₂O₅": {"is": "amorphous Ta₂O₅ with 4.7 OH per nm²", "note": "This is one patch of 1.3 nm² of one glass, whose sites differ from each other and from other patches'.", "slab's_band_edges_from_the_vacuum_eV": {"r²SCAN+rVV10": {"highest_filled": -6.63, "lowest_empty": -2.87}, "HSE06-D3(BJ)": {"highest_filled": -7.41, "lowest_empty": -2.54}}}}, "precursor_on_the_clean_surfaces": {"Mo(110)": {"cell": "1.12 nm², 64 atoms before the gas, 3×3 k-points and 510 eV", "doubts": ["Some of these results are doubtful; see the notes after them."], "whole_molecule": {"held_by": "4 bonds between its Mo and the face's Mo and 8 bonds between its Cl and the face's Mo", "shortest_distances_Å": {"its Mo to the face's Mo": 2.58, "its Cl to the face's Mo": 2.41}, "its_most_stretched_bond": "Mo–Cl, by 16%", "bader_charge_of_the_bound_molecule_e": -1.8, "binding_energy_eV": {"r²SCAN+rVV10": -6.78, "rev-vdW-DF2": -6.31, "optB88-vdW": -6.23, "spread": "0.55 eV (8%)"}, "vibrations": "calculated"}, "fastest_reaction_by_r²SCAN+rVV10_at_400_C": {"equation": "MoCl₅ → MoCl₄* + Cl*", "doubts": ["Some of these results are doubtful; see the notes after them."], "sort": "scission of its Mo–Cl bond", "bader_charge_of_the_gas's_atoms_at_its_end_e": -2.19, "reaction_energy_eV": {"r²SCAN+rVV10": -7.56, "rev-vdW-DF2": -6.98, "optB88-vdW": -6.85, "spread": "0.71 eV (9%)"}, "vibrations": "calculated", "notes_on_the_results": {"doubts": ["No barrier was found on the path to its product, so its rate is an upper limit."]}}, "notes_on_the_results": {"doubts": ["The search for poses also met a reacted state (MoCl₅ → MoCl₃* + Cl* + Cl*) at about -7.7 eV in r²SCAN+rVV10, below the bound molecule and every product on the surface that is given. No path to it is given, so the molecule may be held more firmly than these values and rates suggest."]}}}, "inhibitor_on_the_clean_surfaces": {"Mo(110)": {"cell": "1.12 nm², 64 atoms before the gas, 3×3 k-points and 540 eV", "whole_molecule": {"held_by": "2 bonds between its O and the face's Mo and 6 bonds between its C and the face's Mo", "shortest_distances_Å": {"its O to the face's Mo": 2.04, "its C to the face's Mo": 2.22}, "its_most_stretched_bond": "C–O, by 10%", "bader_charge_of_the_bound_molecule_e": -1.25, "binding_energy_eV": {"r²SCAN+rVV10": -2.92, "rev-vdW-DF2": -2.55, "optB88-vdW": -2.43, "spread": "0.49 eV (17%)"}, "vibrations": "calculated", "desorption": {"log10_prefactor_per_second_at_400_C": 20.0, "log10_rate_constant_per_second": {"r²SCAN+rVV10": [-8.1, -1.8, 2.1], "rev-vdW-DF2": [-4.5, 1.0, 4.4], "optB88-vdW": [-3.3, 1.9, 5.2], "spread": [4.8, 3.7, 3.1]}}}, "fastest_reaction_by_r²SCAN+rVV10_at_400_C": {"equation": "Hacac → C₅H₇O₂* + H*, by C–H scission", "doubts": ["Some of these results are doubtful; see the notes after them."], "sort": "scission of one of its C–H bonds", "lengths_at_its_top_Å": {"C–H, parting": 1.49}, "bader_charge_of_the_gas's_atoms_at_its_end_e": -1.76, "reaction_energy_eV": {"r²SCAN+rVV10": -3.53, "rev-vdW-DF2": -3.11, "optB88-vdW": -3.0, "spread": "0.53 eV (15%)"}, "vibrations": "calculated", "log10_prefactor_per_second_at_400_C": 13.3, "notes_on_the_results": {"doubts": ["Its reaction energy is that of a lower form of the product, to which no way was calculated."]}}, "other_reactions": [{"equation": "Hacac → acac* + H*, by O–H scission", "r²SCAN+rVV10": {"reaction_energy_eV": -3.8}}]}, "Ta₂O₅": {"cell": "1.27 nm², 102 atoms before the gas, 1×1 k-points and 540 eV", "whole_molecule": {"held_by": "2 hydrogen bonds between its O and the face's H", "shortest_distances_Å": {"its O to the face's H": 1.72}, "bader_charge_of_the_bound_molecule_e": 0.07, "binding_energy_eV": {"r²SCAN+rVV10": -1.36, "rev-vdW-DF2": -1.17, "optB88-vdW": -1.46, "HSE06-D3(BJ)": -1.46, "ωB97M-V": -1.44, "spread": "0.29 eV (21%)"}, "vibrations": "calculated", "desorption": {"log10_prefactor_per_second_at_400_C": 18.8, "log10_rate_constant_per_second": {"r²SCAN+rVV10": [6.9, 9.5, 11.2], "rev-vdW-DF2": [8.7, 11.0, 12.4], "optB88-vdW": [6.0, 8.8, 10.6], "HSE06-D3(BJ)": [5.9, 8.8, 10.6], "ωB97M-V": [6.1, 8.9, 10.7], "spread": [2.8, 2.2, 1.8]}}}, "fastest_reaction_by_r²SCAN+rVV10_at_400_C": {"equation": "OH* + Hacac → acac* + H₂O", "sort": "condensation of its O–H with the face's O–H group", "lengths_at_its_top_Å": {"O–H, parting": 1.16, "H–O, forming": 1.25, "Ta–O, forming": 2.04}, "desorption_barrier_of_the_by_product_eV": {"r²SCAN+rVV10": 0.25, "rev-vdW-DF2": 0.18, "optB88-vdW": 0.23, "HSE06-D3(BJ)": 0.22, "ωB97M-V": 0.19, "spread": "0.07 eV (28%)"}, "vibrations": "calculated", "log10_prefactor_per_second_at_400_C": 12.8}, "other_reactions": [{"equation": "Hacac → acac* + H*, by O–H scission", "doubts": ["Some of these results are doubtful; see the notes after them."], "r²SCAN+rVV10": {"reaction_energy_eV": -1.16}, "notes_on_the_results": {"doubts": ["At 400 °C its product mostly falls back.", "Its product is only a shoulder just past the saddle, and no settled form of it was found."]}}]}}, "inhibitor_layers": {"Mo(110)": {"form": "a layer of C₅H₇O₂ from Hacac, held by C–Mo and O–Mo bonds (Hacac → C₅H₇O₂* + ½ H₂)", "height_Å": 4.3, "bonds_to_the_face": {"C–Mo": {"for_each_molecule": 4.0, "mean_Å": 2.37}, "O–Mo": {"for_each_molecule": 4.6, "mean_Å": 2.19}}, "share_of_the_face_hidden_from_above": 0.97, "widest_opening_from_above_Å": 0.9, "widest_opening_with_one_missing_Å": 2.8, "energy_of_adding_the_first_eV": {"r²SCAN+rVV10": -3.29, "rev-vdW-DF2": -3.01, "optB88-vdW": -2.99, "spread": "0.30 eV (9%)"}, "loss_by_H₂": {"equation": "C₅H₇O₂* + H₂ → Hacac + H*", "doubts": ["Some of these results are doubtful; see the notes after them."], "reaction_energy_with_the_by_product_in_the_gas_eV": {"r²SCAN+rVV10": 1.3, "rev-vdW-DF2": 1.06, "optB88-vdW": 1.21, "spread": "0.24 eV (18%)"}, "vibrations": "calculated", "log10_rate_per_molecule_per_second": {"rev-vdW-DF2": [-3.8, -2.2, -1.1], "optB88-vdW": [-4.4, -2.6]}, "notes_on_the_results": {"doubts": ["The layer is crowded, in that its weakest molecule gains 2.1 eV less than a lone one in r²SCAN+rVV10. Any one molecule's loss can relieve that, so a fast loss may only thin the layer."]}}}, "Ta₂O₅": {"height_Å": 3.5, "bonds_to_the_face": {"O–Ta": {"for_each_molecule": 1.8, "mean_Å": 2.12}}, "hydrogen_bonds": {"the face's O–H to its O": {"for_each_molecule": 0.5, "mean_Å": 1.73}}, "share_of_the_face_hidden_from_above": 0.85, "widest_opening_with_one_missing_Å": 5.3, "face's_protons_left_in_the_cell": {"O–H": 2}, "energy_of_adding_the_first_eV": {"r²SCAN+rVV10": -0.86, "rev-vdW-DF2": -0.75, "optB88-vdW": -0.95, "HSE06-D3(BJ)": -0.87, "ωB97M-V": -0.95, "spread": "0.20 eV (23%)"}, "loss_by_heat": {"equation": "C₅H₇O₂* + H* → Hacac", "doubts": ["The step C₅H₇O₂* + H* → Hacac uses up a cell's 2 remaining acidic H, so by itself it can take at most 2 of its 4 molecules, and only thins the layer.", "Some of these results are doubtful; see the notes after them."], "vibrations": "calculated", "log10_rate_per_molecule_per_second": {"r²SCAN+rVV10": [2.2, 4.8, 6.5], "rev-vdW-DF2": [3.0, 5.4, 6.9], "optB88-vdW": [2.2, 4.8, 6.5], "HSE06-D3(BJ)": [2.7, 5.2, 6.8], "ωB97M-V": [0.5, 3.4, 5.2], "spread": [2.5, 2.0, 1.7]}, "notes_on_the_results": {"doubts": ["A stretch of its way has no located saddle, and a higher one may lie there.", "The layer is crowded, in that its weakest molecule gains 1.1 eV less than a lone one in r²SCAN+rVV10. Any one molecule's loss can relieve that, so a fast loss may only thin the layer."]}}, "loss_by_H₂": {"equation": "C₅H₇O₂* + H₂ → Hacac + H*", "doubts": ["Some of these results are doubtful; see the notes after them."], "note": "In r²SCAN+rVV10 its top is crossed far faster than this, and the rate is set by the escape of what leaves.", "reaction_energy_with_the_by_product_adsorbed_eV": {"r²SCAN+rVV10": 1.01, "rev-vdW-DF2": 1.09, "optB88-vdW": 1.15, "HSE06-D3(BJ)": 0.94, "ωB97M-V": 1.12, "spread": "0.21 eV (21%)"}, "vibrations": "calculated", "log10_rate_per_molecule_per_second": {"r²SCAN+rVV10": [-11.3, -6.6, -3.7], "rev-vdW-DF2": [-8.9, -5.1, -3.3], "optB88-vdW": [-12.6, -7.6, -4.6], "HSE06-D3(BJ)": [-9.6, -5.3, -2.9], "ωB97M-V": [-11.9, -7.1, -4.3], "spread": [3.7, 2.5, 1.7]}, "notes_on_the_results": {"doubts": ["The layer is crowded, in that its weakest molecule gains 1.1 eV less than a lone one in r²SCAN+rVV10. Any one molecule's loss can relieve that, so a fast loss may only thin the layer."]}}, "notes_on_the_results": {"doubts": ["At 200 °C, with the inhibitor at 100 Pa and what it gives off at 0.1 Pa, this layer's free energy is up to 0.3 eV a cell above that of a layer of 3 molecules, by r²SCAN+rVV10 and a lone molecule's thermal terms. So it would fill only with more of the inhibitor, or less of that gas."]}}}, "precursor_on_a_full_layer": {"Mo(110)": {"cell": "1.54 nm², with 158 atoms in the slab and its layer, 2×2 k-points and a cutoff of 540 eV", "doubts": ["Some of these results are doubtful; see the notes after them."], "whole_molecule": {"held_by": "the charge that it has traded with the surface, with no bond or hydrogen bond, going by distances", "shortest_distances_Å": {"its Mo to an inhibitor's H": 2.91}, "height_of_its_Mo_above_the_undisturbed_layer's_highest_heavy_atom_Å": 2.5, "bader_charge_of_the_bound_molecule_e": -0.86, "binding_energy_eV": {"r²SCAN+rVV10": -1.92, "rev-vdW-DF2": -1.47, "optB88-vdW": -1.7, "spread": "0.45 eV (23%)"}, "vibrations": "estimated", "desorption": {"log10_prefactor_per_second_at_400_C": 16.8, "log10_rate_constant_per_second": {"r²SCAN+rVV10": [-0.3, 3.5, 5.9], "rev-vdW-DF2": [4.0, 6.9, 8.7], "optB88-vdW": [1.8, 5.2, 7.3], "spread": [4.3, 3.4, 2.8]}}}, "note_on_the_rates": "They take the molecule to wait as the bound ion, whose coverage isn't known. An empty site's rate, which is an upper limit, has a log10 of -2.4 at 400 °C in r²SCAN+rVV10.", "notes_on_the_results": {"doubts": ["The bound precursor is partly or wholly an ion, with no bond to the face or the layer. Such ions repel, so this binding holds only for about one to a cell, and doesn't show that they would fill the sites. No hybrid checked that transfer of charge, which semilocal functionals tend to overstate."]}}, "Ta₂O₅": {"note": "These take the layer as given, though r²SCAN+rVV10 doesn't show it to stay at 250 or 400 or 550 °C.", "cell": "1.27 nm², with 150 atoms in the slab and its layer, 1×1 k-points and a cutoff of 540 eV", "whole_molecule": {"held_by": "bonding of its Mo to the face's O", "shortest_distances_Å": {"its Mo to the face's O": 2.19}, "height_of_its_Mo_above_the_undisturbed_layer's_highest_heavy_atom_Å": -1.4, "bader_charge_of_the_bound_molecule_e": -0.19, "binding_energy_eV": {"r²SCAN+rVV10": -1.09, "rev-vdW-DF2": -0.86, "optB88-vdW": -1.17, "HSE06-D3(BJ)": -1.11, "spread": "0.31 eV (28%)"}, "vibrations": "estimated", "desorption": {"log10_prefactor_per_second_at_400_C": 17.4, "log10_rate_constant_per_second": {"r²SCAN+rVV10": [8.1, 10.2, 11.5], "rev-vdW-DF2": [10.3, 11.9, 12.9], "optB88-vdW": [7.3, 9.6, 11.0], "HSE06-D3(BJ)": [7.9, 10.1, 11.4], "spread": [3.0, 2.3, 1.9]}}}, "other_reactions": [{"equation": "O–H* + MoCl₅ → O–MoCl₄* + HCl"}, {"equation": "[C₅H₇O₂]* + MoCl₅ → Cl* + [C₅H₇O₂]MoCl₄*, where the inhibitor's group is in square brackets", "doubts": ["Some of these results are doubtful; see the notes after them."], "notes_on_the_results": {"doubts": ["At 400 °C its product mostly falls back.", "Its saddle wasn't followed down to the reactants and the products."]}}]}}, "precursor_on_a_layer_with_one_molecule_missing": {"Mo(110)": {"cell": "1.54 nm², with 144 atoms in the slab and its layer, 2×2 k-points and a cutoff of 540 eV", "not_searched": ["No further reaction was searched, since in the learned potential the precursor reacts freely with the face itself."], "whole_molecule": {"held_by": "bonding of its Cl to the face's Mo and bonding of its Mo to an inhibitor's O", "shortest_distances_Å": {"its Cl to the face's Mo": 2.42}, "height_of_its_Mo_above_the_undisturbed_layer's_highest_heavy_atom_Å": 0.4, "bader_charge_of_the_bound_molecule_e": -1.38, "binding_energy_eV": {"r²SCAN+rVV10": -3.76, "rev-vdW-DF2": -2.92, "optB88-vdW": -3.13, "spread": "0.84 eV (22%)"}, "vibrations": "estimated", "desorption": {"log10_prefactor_per_second_at_400_C": 18.1, "log10_rate_constant_per_second": {"r²SCAN+rVV10": [-16.9, -9.0, -4.1], "rev-vdW-DF2": [-8.8, -2.8, 1.0], "optB88-vdW": [-10.8, -4.3, -0.3], "spread": [8.1, 6.2, 5.1]}}}, "fastest_reaction_by_r²SCAN+rVV10_at_400_C": {"equation": "MoCl₅ → MoCl₄* + Cl*", "doubts": ["Some of these results are doubtful; see the notes after them."], "sort": "scission of its Mo–Cl bond", "lengths_at_its_top_Å": {"Mo–Cl, parting": 3.25}, "vibrations": "from the clean face and estimated", "log10_prefactor_per_second_at_400_C": 13.2, "notes_on_the_results": {"doubts": ["By r²SCAN+rVV10 at 400 °C its product mostly falls back, so its rate rests on the assumed further step, and would be higher if that is quicker, as when its parts move apart on the metal or one of them desorbs.", "Its saddle wasn't followed down to the reactants and the products."]}}}, "Ta₂O₅": {"note": "These take the layer as given, though r²SCAN+rVV10 doesn't show it to stay at 250 or 400 or 550 °C.", "cell": "1.27 nm², with 138 atoms in the slab and its layer, 1×1 k-points and a cutoff of 540 eV", "whole_molecule": {"held_by": "bonding of its Mo to the face's O and hydrogen bonding of its Cl to the face's H", "shortest_distances_Å": {"its Cl to the face's H": 2.46, "its Mo to the face's O": 2.14}, "height_of_its_Mo_above_the_undisturbed_layer's_highest_heavy_atom_Å": -1.8, "bader_charge_of_the_bound_molecule_e": -0.18, "binding_energy_eV": {"r²SCAN+rVV10": -1.43, "rev-vdW-DF2": -1.24, "optB88-vdW": -1.54, "HSE06-D3(BJ)": -1.55, "spread": "0.31 eV (22%)"}, "vibrations": "estimated", "desorption": {"log10_prefactor_per_second_at_400_C": 17.3, "log10_rate_constant_per_second": {"r²SCAN+rVV10": [3.7, 6.7, 8.6], "rev-vdW-DF2": [5.6, 8.2, 9.8], "optB88-vdW": [2.6, 5.9, 8.0], "HSE06-D3(BJ)": [2.5, 5.8, 7.9], "spread": [3.1, 2.4, 1.9]}}}, "fastest_reaction_by_r²SCAN+rVV10_at_400_C": {"equation": "O–H* + MoCl₅ → O–MoCl₄* + HCl", "sort": "exchange of its Cl with the face's O–H", "lengths_at_its_top_Å": {"O–H, parting": 1.27, "H–Cl, forming": 1.5, "Mo–O, forming": 1.87}, "desorption_barrier_of_the_by_product_eV": {"r²SCAN+rVV10": 0.35, "rev-vdW-DF2": 0.34, "optB88-vdW": 0.4, "HSE06-D3(BJ)": 0.38, "spread": "0.06 eV (17%)"}, "vibrations": "calculated and estimated", "log10_prefactor_per_second_at_400_C": 13.2}, "other_reactions": [{"equation": "[C₅H₇O₂]* + MoCl₅ → Cl* + [C₅H₇O₂]MoCl₄*, where the inhibitor's group is in square brackets", "notes_on_the_results": {"doubts": ["At 400 °C its product mostly falls back."]}}]}}, "comparison": {"about": "These are calculated steps on ideal slabs, and no forecast of whether or where a film grows, even where the methods agree. A rule that we built on such steps called 22 of 50 published cases of selective deposition rightly (44%), where always saying “no selectivity” gets 25. What follows comes from the same states as the rates above. The precursor's uptake is how often an empty site gains it for at least a second. Where the bound molecule stays that long, every collision is assumed to count, less any that a calculated saddle before that state turns back. Otherwise it's the collisions times the chance of its likeliest reaction that leaves its central atom there. It has a range where a product can fall back or carry that atom off, or where the whole molecule, if it ignored its neighbours, would fill most sites but leaves within a second, as the further step that uses that state up takes a second or no time. Where r²SCAN+rVV10 has a by-product leave within that second, its calculated exit is the further step, and gives no range. By our own criterion the inhibitor stays where a lone molecule takes the layer's form within 100 s at 100 Pa, and then can't return to the gas within a second. A form that loses an H to a metal, or an acidic one to a bare metallic nitride's N or a metal's adsorbed O (whose hop to the metal is assumed), stays instead unless it's over 0.2 eV uphill in free energy, with that H adsorbed or gone as H₂ at 0.1 Pa, and always where we lack the H's energy. The layer is then taken to be complete, unless heat removes one of its molecules, or takes one over the top of a scission on a metal (other than a β hydrogen's), within a second, which may only thin it, and the precursor then has no rate. Nor has it where a form that wouldn't last crosses such a top, or loses one of two fragments other than H, sooner than it returns to the gas. Otherwise, where no form stays the surface is taken to be clean, though a few molecules may still break there, and where only another form does, whose layer wasn't calculated, the precursor has no rate. A layer is full by our own cut-off on what a further molecule gains, and a missing molecule's site is as it was before the inhibitor came. Further bonds, cross-links and reactions of a molecule's leftover ligands are left out, and only a few sorts of loss were searched. A form that has given off a by-product is assumed not to return, though on a hydroxylated oxide it might, by taking a neighbouring OH's proton.", "the_inhibitor's_fate": {"Mo(110)": {"note": "These leave out its decomposition, which has no calculated rate.", "r²SCAN+rVV10": ["stays unless it decomposes", "stays unless it decomposes", "stays unless it decomposes"], "rev-vdW-DF2": ["stays unless it decomposes", "stays unless it decomposes", "stays but may not fill its layer"], "optB88-vdW": ["stays unless it decomposes", "stays unless it decomposes", "stays unless it decomposes"]}, "Ta₂O₅": {"r²SCAN+rVV10": ["is thinned by heat", "is thinned by heat", "is thinned by heat"], "rev-vdW-DF2": ["is thinned by heat", "is thinned by heat", "is thinned by heat"], "optB88-vdW": ["is thinned by heat", "is thinned by heat", "is thinned by heat"], "HSE06-D3(BJ)": ["is thinned by heat", "is thinned by heat", "is thinned by heat"], "ωB97M-V": ["is thinned by heat", "is thinned by heat", "is thinned by heat"]}}, "log10_of_the_precursor's_uptake_on_Mo(110)_over_that_on_Ta₂O₅": {"without the inhibitor": {"r²SCAN+rVV10": [0.0, 0.0, 0.0], "rev-vdW-DF2": [0.0, 0.0, 0.0], "optB88-vdW": [0.0, 0.0, 0.0], "spread": [0.0, 0.0, 0.0]}}, "at_400_C": {"without the inhibitor": "By r²SCAN+rVV10, on Mo(110) the precursor binds by 6.8 eV and stays, and is assumed to be taken up at every collision, which is an upper limit, as any barrier on its way in is left out. On Ta₂O₅ the precursor binds by 2.5 eV and stays, and is assumed to be taken up at every collision, which is an upper limit, as any barrier on its way in is left out. Its calculated uptake is within tenfold on the two by all 3 methods. It's over 1 s⁻¹ on both by all 3 methods."}}, "run_times": {"about": "Measured hours of all the calculations that this pair draws on, most of which other records share. A card is a GPU.", "programs": ["dft", "dft", "PET-MAD-S 1.6.0", "simple-dftd3 1.7"], "r²SCAN+rVV10": {"core_hours": 1548.8, "card_hours": 0.12}, "rev-vdW-DF2": {"core_hours": 153.92}, "optB88-vdW": {"core_hours": 153.98}, "HSE06-D3(BJ)": {"core_hours": 28.14, "card_hours": 0.3}, "ωB97M-V": {"core_hours": 9.02, "card_hours": 0.36}, "searches, and other runs": {"core_hours": 556.67, "card_hours": 0.33}}}